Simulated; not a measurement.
{"formula": "Y3IrPt2Sn3", "space_group": "P-62m", "property": "phonon-limited electrical resistivity", "method": {"name": "Harmonic phonons and their coupling to the electrons by linear response in PBEsol, with spin–orbit coupling, and then the Boltzmann equation, whose result our own script scales to the converged plasma energy", "program": "dft", "known_error": "In our tests on 16 heavy metals it gave 0.6 to 1.3 times the measured resistivities, and typically 0.85 times."}, "notes": ["The mesh of phonons stands for a supercell 12 Å wide. The electrons' smearing of 0.4 eV, with which the phonons were calculated, can hide a weak charge-density wave. For the sums over the Fermi surface, the phonons and their coupling were interpolated onto a much denser mesh.", "The resistivity that is given without an axis is the inverse of the conductivity's mean over directions, the mean free path is a mean too, and the plasma energy a root mean square.", "In our tests on 19 superconductors, which were without spin–orbit coupling, λ in PBEsol missed the value inferred from experiment by a factor of 1.4 on average.", "It's in PBEsol since we don't run r²SCAN's linear response with spin–orbit coupling."], "caution": "Some of these results are doubtful; see the notes after them.", "values": {"resistivity_300K_microohm_cm": 28, "resistivity_by_axis_300K_microohm_cm": {"a": 49, "c": 16}, "resistivity_rise_300K_percent_per_K": 0.35, "resistivity_77K_microohm_cm": 5.2, "resistivity_of_8nm_wire_along_best_of_three_axes_300K_microohm_cm": 21, "current_weighted_mean_free_path_300K_nm": 7.6, "drude_lifetime_300K_fs": 16, "electronic_thermal_conductivity_by_wiedemann_franz_300K_W_per_m_K": 26, "plasma_energy_eV": 3.3, "plasma_energy_by_axis_eV": {"a": 2.6, "c": 4.3}, "root_mean_square_fermi_speed_1e6_m_per_s": 0.43, "states_of_both_spins_at_fermi_level_per_eV_per_atom": 0.46, "electron_phonon_coupling_lambda": 0.28, "transport_electron_phonon_coupling": 0.28, "phonon_energy_below_which_half_of_the_transport_coupling_lies_meV": 14, "phonon_energy_below_which_half_of_the_resistivity_at_77K_lies_meV": 12}, "structure": {"cell": {"a": 7.458, "c": 4.01}, "sites": [["Y", "3f", 0.4048, 0, 0], ["Ir", "1a", 0, 0, 0], ["Pt", "2d", "1/3", "2/3", 0.5], ["Sn", "3g", 0.7453, 0, 0.5]], "relaxed_in": "r²SCAN", "starting_structure": "a calculated one from the Open Quantum Materials Database"}, "ground_state": {"method": "r²SCAN", "program": "dft", "energy_above_hull_meV_per_atom": 0, "magnetic_order": "none"}, "notes_on_the_results": {"notes": ["The values aren't for the structure given, but for the one to which it relaxes again in PBEsol without spin–orbit coupling, where its volume is 2.5% smaller.", "In μΩ cm, the resistivity is 1207 times the transport coupling, λ_tr, over the square of the plasma energy in eV, times 0.97 for how fully 300 K excites the phonons, and times 0.94 for the rest: the current favours the states that scatter least, and the bands change within kT of the Fermi level. The rise with temperature and the value at 77 K are by Ziman's formula, which at 77 K lay 10 to 80% above the full Boltzmann equation in our tests.", "The wire is a square one along c, the best of three directions at right angles, whose walls scatter every electron diffusely. Wires in other directions may differ: in our two tests on cubic metals, they gave up to 7% more in NiAl, and about twice as much in ReO₃.", "The mean free path isn't scaled to the converged plasma energy, and its convergence with the mesh for the Fermi surface wasn't checked. With an eighth of the points on the mesh for the Fermi surface, the resistivity comes out 3% higher, and changes by up to 4% along single directions, and the wire's differs by 4%. The full mesh's density of states is within 3% of the converged one. The phonons' own mesh wasn't refined. At q = (0, 0, 0.5) and q = (0.5, 0, 0.5) in the reciprocal axes of the cell that is given, where a distortion would double the primitive cell, the phonons are merely interpolated, so an instability there could be missed."]}, "run_times": {"this_property": ["PBEsol single point, 2 runs (9 atoms): 8 s (54 k-points) and 31 s (637 k-points) on 4 vCPUs (Intel Xeon).", "PBEsol relaxation (9 atoms, 225 k-points, 7 steps): 32 s on 4 vCPUs (Intel Xeon).", "PBEsol relaxation (9 atoms, 637 k-points, 7 steps): 14 s on 16 vCPUs (Intel Xeon).", "PBEsol+SOC DFPT electron–phonon coupling with its ground state, Boltzmann resistivity and Eliashberg equations (9 atoms, 324 k-points, 12-point q-mesh, 6,144-point fine k- and q-mesh): 39 min on 60 vCPUs (Intel Xeon).", "Together these used 39 vCPU-hours."]}}